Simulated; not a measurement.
{"formula": "RaCeO3", "space_group": "Imma", "property": "refractive index and optical absorption", "method": {"name": "r²SCAN with spin–orbit coupling, by independent particles, with the shift that would give HSE06's gap without the coupling, and without excitons, local fields or phonons", "program": "dft", "known_error": "In our tests it missed 15 measured gaps of compounds of Tl, Pb or Bi by 0.4 eV on average, mostly too low, and eight refractive indices were 4% too high."}, "notes": ["Each transition is smeared by 0.1 eV, which limits how well an onset is placed.", "r²SCAN misplaces the f levels of Ce, so the transitions from or to them are unreliable.", "The remaining notes are on the crystal's structure and ground state.", "Nearly all the compounds of Ra from which the hull is built are copies of like elements' compounds, so a missing competing phase is likelier than usual.", "The gap in r²SCAN is typically 20 to 30% too narrow, by our tests.", "With spin–orbit coupling a gap in r²SCAN is usually too narrow, so it needn't be nearer the real one than the gap without."], "values": {"refractive_index_at_long_wavelengths": 2.07, "electronic_permittivity": 4.28, "refractive_index_at_589_nm": 2.13, "refractive_index_at_589_nm_by_polarisation": {"along a": 2.12, "along b": 2.12, "along c": 2.13}, "birefringence_at_long_wavelengths": 0.015, "birefringence_at_589_nm": 0.016, "abbe_number": 25, "onset_of_direct_absorption_at_1_per_μm_eV": 4.27, "onset_above_band_gap_eV": 0.45, "onset_of_direct_absorption_at_10_per_μm_eV": 4.56, "direct_absorption_at_589_nm_per_μm": 0, "efficiency_of_an_ideal_solar_cell_0.5_μm_thick_by_direct_absorption_percent": 0.0}, "structure": {"cell": {"a": 6.295, "b": 8.888, "c": 6.346}, "sites": [["Ra", "4e", 0, 0.25, 0.4957], ["Ce", "4a", 0, 0, 0], ["O", "4e", 0, 0.25, 0.9398], ["O", "8g", 0.25, 0.0327, 0.25]], "relaxed_in": "r²SCAN", "starting_structure": "a guess, made by putting other elements into another crystal's structure, with its cell estimated from like compounds, by learned potentials and a fit to DFT's volumes"}, "ground_state": {"method": "r²SCAN", "program": "dft", "energy_above_hull_meV_per_atom": 0, "magnetic_order": "none"}, "notes_on_the_results": {"notes": ["Every transition is moved up by 1.62 eV, which without the coupling would make the least direct gap 4.09 eV, as in HSE06. The coupling narrows r²SCAN's least direct gap by 0.26 eV, to 2.20 eV, which the shift makes 3.82 eV. It narrows r²SCAN's band gap by 0.26 eV, and the same change turns the 4.09 eV in HSE06 into 3.82 eV.", "Direct absorption that is under 1 per μm, but can still matter in a thick piece, begins at the least direct gap of 3.82 eV.", "The polarisations' onsets lie close together: their spread, from where one reaches 1 per μm to where all do, is 0.05 eV.", "Up to 11 eV, the mean ε₂, smoothed by 0.1 eV, has peaks of 5.4 at 5.6 eV and 6.5 at 9.3 eV.", "Without the coupling, by the same functional and shift, absorption would reach 1 per μm at 4.43 eV, which is 0.34 eV above its band gap of 4.09 eV; the index at 589 nm would be 2.13; the Abbe number would be 25.5; a film's efficiency would be 0.0%."]}, "run_times": {"this_property": ["r²SCAN single point (10 atoms, 4×4×4 k-mesh): 16 s on 4 vCPUs (Intel Xeon).", "HSE06 single point (10 atoms, 4×4×4 k-mesh): 53 s on 16 vCPUs (Intel Xeon).", "r²SCAN+SOC single point with band energies (10 atoms, 4×4×4 k-mesh, with a search for the band edges over many further k-points): 39 s on 16 vCPUs (AMD EPYC).", "r²SCAN+SOC single point with independent-particle optics (10 atoms, 75 k-points, 4,800-point k-mesh for the optics, 140 empty bands): 28 min on 32 vCPUs (Intel Xeon).", "r²SCAN single point with independent-particle optics (10 atoms, 75 k-points, 4,800-point k-mesh for the optics, 70 empty bands): 3.4 min on 16 vCPUs (Intel Xeon).", "r²SCAN single point with independent-particle optics (10 atoms, 5×5×5 k-mesh, 70 empty bands, k·p interpolation between the k-points): 5.0 min on 4 vCPUs (Intel Xeon).", "Together these used 16 vCPU-hours."]}}